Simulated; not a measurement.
{"formula": "Hf2RuAl3", "space_group": "R-3m", "property": "orbital make-up of the electronic states", "method": {"name": "r²SCAN, with Löwdin's projections of the states", "program": "our DFT code", "known_error": "In our tests on 61 crystals, our DFT code and VASP agreed within 0.05 eV on a centre and 1 point on a share nine times in ten, but another choice of orbitals often changes a share by 10 to 60% of itself, and typically moves a centre by 0.1 eV, or by 0.3 for an early metal's d and 0.7 for a metal's p."}, "notes": ["Our DFT code projects the states on free atoms' orbitals, made orthogonal by Löwdin's method, and our own script averages over energy, so counts and shares are approximate.", "A shell's centre is the mean energy of the middle 80% of its filled states, over all its element's atoms, and its marks are the means around their 10% and 90% points. Its count includes its share of the bonds, so a formally empty shell has one too.", "Energies are from the Fermi level, and states are counted down to −12 eV, or −17 for Hf 5d and Al 3p. A shell may have gaps between its marks, so its centre is a mean and needn't be a level. Weight in a distant band can pull a mark far out, and the centre too.", "Densities of states are of both spins, and are converged to about 5%, except beside narrow peaks and in dips. Those at the Fermi level are averaged over about 0.1 eV, so beside a steep edge they take in its tail.", "The rest of the states lies in shells that aren't named, such as most elements' outer s, or in no orbital, as between the atoms. Most metals' empty p shells aren't projected on, so their neighbours' counts and shares take in part of that weight.", "These states are calculated without spin–orbit coupling, which would split Hf 5d."], "values": {"filled_shells": {"Hf 5d": {"electrons_per_atom": 3.0, "centre_eV": -1.95, "lower_mark_eV": -5.2, "upper_mark_eV": -0.2}, "Ru 4d": {"electrons_per_atom": 7.5, "centre_eV": -2.45, "lower_mark_eV": -4.3, "upper_mark_eV": -0.7}, "Al 3p": {"electrons_per_atom": 2.3, "centre_eV": -3.46, "lower_mark_eV": -7.2, "upper_mark_eV": -0.8}}, "states_at_the_fermi_level_per_eV_per_atom": 0.74, "mean_states_per_eV_per_atom_in_ranges_from_the_fermi_level": {"−1.5 to 0 eV": 0.71, "−0.3 to 0 eV": 0.86, "0 to 0.3 eV": 0.58, "0 to 1.5 eV": 0.53}, "shares_at_the_fermi_level_percent": {"Hf 5d": 57, "Ru 4d": 18, "Al 3p": 16, "the rest": 10}, "states_at_the_fermi_level_per_eV_per_atom_of_its_element": {"Hf 5d": 1.25, "Ru 4d": 0.81, "Al 3p": 0.23}}, "structure": {"cell": {"a": 5.222, "c": 12.698}, "sites": [["Hf", "6c", 0, 0, 0.3715], ["Ru", "3a", 0, 0, 0], ["Al", "9d", 0.5, 0, 0.5]], "relaxed_in": "r²SCAN", "starting_structure": "a calculated one from the Alexandria database"}, "ground_state": {"method": "r²SCAN", "program": "our DFT code", "energy_above_hull_meV_per_atom": 19, "magnetic_order": "none"}, "notes_on_the_results": {"notes": ["Within 1.5 eV of the Fermi level the density of states, per eV and atom and averaged over about 0.1 eV, is highest (0.90) at −0.15 eV. Within 1.5 eV of the Fermi level it is lowest (0.36) at +1.45 eV.", "The remaining notes are on the crystal's structure and ground state.", "The crystal lies 19 meV per atom above another structure of this formula, one from Alexandria in space group P6_3/mmc."]}, "run_times": {"this_property": ["Our DFT code, r²SCAN single point with density of states (6 atoms, 8×8×8 k-mesh, 16×16×16 k-mesh for the density of states): 10 s on 16 vCPUs (Intel Xeon)."]}}